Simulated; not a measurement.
{"formula": "CuSbS2", "space_group": "Pnma", "property": "relaxed structure and ground state", "method": {"name": "HSEsol", "program": "dft", "in_general": "The crystal is relaxed with density functional theory in a plane-wave PAW code, using HSEsol, a hybrid of PBEsol with a quarter of exact exchange at short range, with spin. DFT starts from a learned potential's guess (PET-MAD or PET-OMat) where that lies near the starting structure, and from the starting structure too where the guess goes far. A few collinear magnetic orders are tried wherever a moment survives, and the relaxation keeps the starting symmetry unless such an order lowers it. All this is at 0 K, for perfectly ordered crystals, without zero-point energy, spin–orbit coupling, a Hubbard U or long-range dispersion forces. Here r²SCAN relaxes each crystal first and searches its magnetic orders. HSEsol then relaxes it again on a coarser k-mesh, and its energy is corrected to the usual mesh by the change that r²SCAN shows between the two. In HSE06, where we tested it, that leaves an error of about 2 meV per atom in an insulator, and up to 20 in a metal. Where both functionals give a crystal no moments and a gap of over 0.15 eV, and r²SCAN shows that the coarser mesh displaces its structure, that is corrected in the same way.", "caveats": ["HSEsol keeps HSE06's screening length, which HSE06's authors chose partly by its agreement with 13 solids' measured band gaps, and this crystal may have been among them."]}, "structure": {"cell": {"a": 5.982, "b": 3.762, "c": 14.327}, "sites": [["Cu", "4c", 0.2463, 0.25, 0.1722], ["Sb", "4c", 0.2746, 0.25, 0.937], ["S", "4c", 0.1278, 0.25, 0.3239], ["S", "4c", 0.3771, 0.25, 0.5949]], "relaxed_in": "HSEsol", "starting_structure": "a measured one from the Crystallography Open Database", "before_relaxation": {"space_group": "Pnma", "cell": {"a": 6.016, "b": 3.797, "c": 14.499}, "sites": [["Cu", "4c", 0.2463, 0.25, 0.1721], ["Sb", "4c", 0.2755, 0.25, 0.9364], ["S", "4c", 0.131, 0.25, 0.3213], ["S", "4c", 0.376, 0.25, 0.596]]}}, "values": {"volume_Å3_per_atom": 20.15, "density_g_per_cm3": 5.14, "formation_energy_eV_per_atom": -0.341, "band_gap_eV": 1.65, "least_direct_gap_eV": 1.7, "magnetic_order": "none"}, "measured": ["Measured at an unlisted temperature: a = 6.016 Å, b = 3.797 Å and c = 14.499 Å (Razmara et al., Mineralogical Magazine, 1997; COD 9009503). The relaxed volume is 2.6% smaller. In the measured cell, the relaxed fractional coordinates put every atom within 0.05 Å of its measured place."], "notes_on_the_results": {"notes": ["Relaxed CuSbS₂: space group Pnma, 16 atoms in the primitive cell, 20.15 Å³ per atom, 5.14 g/cm³", "Neighbours: Cu has 4 S (1 at 2.28, 1 at 2.29 and 2 at 2.30 Å) [CuS₄ tetrahedron]. Sb has 5 S (1 at 2.42, 2 at 2.55 and 2 at 3.08 Å) [SbS₃ trigonal pyramid; 1 more S at 3.63 Å]. S1 has 2 Cu at 2.28 and 2.29 Å (109° apart) and 2 Sb at 2.55 Å. S2 has 2 Cu at 2.30 Å and 3 Sb (1 at 2.42 and 2 at 3.08 Å). The shortest Cu–Sb distance is 3.37 Å, Cu–Cu 3.73 Å and Sb–Sb 3.75 Å.", "The strongest bonds, judged by their lengths, form layers, but the longer bonds between those, of which the shortest is Sb–S at 3.08 Å, add up to enough for the network to count as three-dimensional. They wouldn't if all were about 0.1 Å longer, so calling it three-dimensional says little about how firmly the layers hold.", "Formation energy: −0.341 eV per atom, from fcc Cu (space group Fm-3m), rhombohedral Sb (space group R-3m) and orthorhombic S₈ (space group Fddd).", "Magnetism: no moments. No lower state with moments came from a search in r²SCAN, or from a start with high spins in HSEsol.", "r²SCAN had relaxed the crystal to 20.99 Å³ per atom.", "Band gap (HSEsol): 1.65 eV, indirect, from Γ to a point near k = (0.2, 0, 0). At their nearest, the two edges' k-points lie 0.21 Å⁻¹ apart. The least direct gap is 1.70 eV, at a point near k = (0.13, 0, 0). On this structure r²SCAN's gap is 1.06 eV, and its least direct gap is 1.12 eV. Here k is in the reciprocal axes of the conventional cell."]}, "run_times": {"this_calculation": ["r²SCAN single point, 4 runs (16 atoms): from 7 s (24 k-points) to 31 s (24 k-points, spin-polarised) on 4 vCPUs (AMD EPYC), summing to 72 s.", "r²SCAN relaxation, 2 runs (16 atoms): 21 s (112 k-points, 2 steps) and 49 s (56 k-points, 13 steps) on 16 vCPUs.", "HSEsol single point, 4 runs (16 atoms, 24 k-points): from 72 s to 4.0 min (spin-polarised) on 16 vCPUs, summing to 9.0 min.", "PBEsol+U single point (16 atoms, 8 k-points, spin-polarised): 15 s on 4 vCPUs (Intel Xeon).", "HSEsol relaxation (16 atoms, 24 k-points, 9 steps): 7.5 min on 16 vCPUs (AMD EPYC).", "r²SCAN single point with band energies (16 atoms, 30 k-points, bands at 57 k-points): 7 s on 16 vCPUs (AMD EPYC).", "r²SCAN single point with band energies, 2 runs (16 atoms, 30 k-points): 15 s (bands at 26 k-points) and 15 s (bands at 24 k-points) on 4 vCPUs (AMD EPYC).", "HSEsol single point with band energies (16 atoms, 64 k-points, bands at 3 k-points): 2.1 min on 16 vCPUs (AMD EPYC).", "Together these used 5.4 vCPU-hours."]}}